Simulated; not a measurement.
{"formula": "Ti2Sn", "space_group": "Pnma", "property": "relaxed structure and formation energy", "method": {"name": "r²SCAN", "program": "dft", "known_error": "On alloys and other crystals with few anions or none in our tests, it missed measured formation enthalpies by 0.05 eV per atom and volumes by 1.5% on average. Its competing phases and elements may have used any of our builds. Put on one zero, their energies agreed within 0.13 meV per atom in nine of ten, but about one magnetic run in fifty ended in another state."}, "notes": ["A learned potential took the relaxation's first steps, and DFT finished it. No distortion of lower symmetry was looked for, except any that an order of spins or orbitals brings, so the crystal may be unstable against one.", "The values with spin–orbit coupling rest on a further run, with no atom moved and the spins started along c. All the others leave it out.", "The hull is built from a list of measured and predicted phases of these elements, in the same method. Most of those were relaxed by a learned potential and then loosely by DFT, which in a few left the potential's cell as it was.", "In our tests the cohesive energies of 22 transition metals missed by 0.4 eV per atom on average, and a compound carries its elements' errors in proportion.", "The states at the Fermi level are averaged over about 0.1 eV.", "A label such as Ti1 counts that element's sites, in the structure's order.", "The formation energy is relative to ω-Ti (lower in r²SCAN than its usual form) and grey Sn.", "r²SCAN puts grey tin, the reference for Sn, about 0.1 eV per atom too far below white tin, the metal (against the real difference in Mehl et al., arXiv:2010.07168). So a metal's formation energy can be about 0.1 eV too high for each Sn atom, as our fit to measured intermetallics also finds, with a wide scatter. That changes its energy above the hull only where elemental Sn is a competing phase.", "r²SCAN can give a metal moments that are too large, or that the real one lacks, and can choose the wrong order."], "caution": "Some of these results are doubtful; see the notes after them.", "values": {"formation_energy_eV_per_atom": -0.384, "energy_above_hull_meV_per_atom": 0, "cohesive_energy_eV_per_atom": 4.59, "band_gap_eV": 0.0, "states_at_fermi_level_per_eV_per_atom": 0.55, "unenhanced_sommerfeld_coefficient_mJ_per_K2_per_mol_of_atoms": 1.29, "density_g_per_cm3": 6.43, "volume_Å3_per_atom": 18.46, "magnetic_order": "antiferromagnetic", "kind_of_order_is_decided_in_this_method": false, "net_moment_μB_per_formula_unit": 0.0, "formation_energy_with_spin_orbit_eV_per_atom": -0.384, "band_gap_with_spin_orbit_eV": 0.0, "states_at_fermi_level_with_spin_orbit_per_eV_per_atom": 0.55, "dimensions_of_bonding": 3, "is_polar": false, "nearest_neighbours_Å": {"Ti–Sn": 2.85}, "neighbours": {"Ti1": "5 Sn (2 at 2.87, 1 at 2.89 and 2 at 2.94 Å) and 6 Ti (5 at 2.91 to 2.96 and 1 at 3.32 Å)", "Ti2": "5 Sn at 2.85 to 3.05 Å and 6 Ti (5 at 2.89 to 2.96 and 1 at 3.32 Å)", "Sn": "10 Ti at 2.85 to 3.05 Å"}, "shortest_distances_of_other_pairs_Å": {"Sn–Sn": 3.44}, "lowest_mixture_of_other_formulas": [{"formula": "Ti5Sn3", "space_group": "P6_3/mcm", "share_of_atoms": 0.667, "formation_energy_eV_per_atom": -0.388, "structure_is_from": "the Materials Project"}, {"formula": "Ti3Sn", "space_group": "Pm-3n", "share_of_atoms": 0.333, "formation_energy_eV_per_atom": -0.344, "structure_is_by_analogy": true}], "energy_above_that_mixture_meV_per_atom": -11}, "measured": ["Measured on Ti2Sn (P63/mmc): volume 17.81 Å³/atom (diffraction)."], "structure": {"cell": {"a": 5.614, "b": 4.556, "c": 8.664}, "sites": [["Ti", "4c", 0.1256, 0.25, 0.1968], ["Ti", "4c", 0.1508, 0.25, 0.5325], ["Sn", "4c", 0.1696, 0.25, 0.8644]], "relaxed_in": "r²SCAN", "before_relaxation": {"source": "a calculated one from the Alexandria database", "space_group": "Pnma", "cell": {"a": 5.585, "b": 4.578, "c": 8.654}, "sites": [["Ti", "4c", 0.1224, 0.25, 0.1986], ["Ti", "4c", 0.1467, 0.25, 0.529], ["Sn", "4c", 0.1662, 0.25, 0.8644]]}}, "notes_on_the_results": {"notes": ["Another structure of this formula, a measured one (COD 1527932) in space group P6_3/mmc, lies 1 meV per atom above the crystal, which counts as a tie, and has nearly the same volume.", "The relaxed crystal is itself among the listed phases, one from Alexandria.", "The magnetic order is undecided, since the lowest states are too close to rank with confidence."]}, "run_times": {"relaxation_and_ground_state": ["The learned potential PET-MAD, first guess at the structure, which DFT may not use (12 atoms): 16 s on 4 vCPUs (AMD EPYC).", "r²SCAN single point, 3 runs (12 atoms): from 12 s (210 k-points, light settings) to 18 s (48 k-points, spin-polarised) on 4 vCPUs (AMD EPYC), summing to 44 s.", "r²SCAN single point, 22 runs (spin-polarised): from 10 s (12 atoms, 240 k-points, light settings) to 55 s (24 atoms, 192 k-points) on 16 vCPUs (AMD EPYC), summing to 9.4 min.", "r²SCAN relaxation, 4 runs (spin-polarised): from 34 s (12 atoms, 180 k-points, 8 steps) to 60 s (24 atoms, 100 k-points, 5 steps) on 16 vCPUs, summing to 3.0 min.", "r²SCAN single point with band energies (12 atoms, 384 k-points, bands at 205 k-points, spin-polarised): 61 s on 16 vCPUs (AMD EPYC).", "r²SCAN single point with density of states (12 atoms, 108 k-points, 864-point k-mesh for the density of states, spin-polarised): 56 s on 16 vCPUs (AMD EPYC).", "r²SCAN+SOC single point with density of states (12 atoms, 108 k-points, 864-point k-mesh for the density of states): 5.0 min on 16 vCPUs (AMD EPYC).", "Together these used 5.2 vCPU-hours."]}}